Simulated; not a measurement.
{"formula": "Co2NiGa4", "space_group": "I4/mmm", "property": "magnetocrystalline anisotropy and orbital moments", "method": {"name": "r²SCAN with spin–orbit coupling, in the projected form, by second variation, summed by tetrahedra, without the spins' canting", "program": "dft", "known_error": "On 20 ferromagnetic metals in our tests, given their measured structures and orders, it had the measured easy direction for 16 and the anisotropy constant within a factor of two for 10, but another order can reverse its sign. r²SCAN has no unique form for spins that can tilt. On 60 random magnets with small cells, in the DFT code but with smearing, older PAW data and coarser k-meshes, the spin–orbit part in its multicollinear form, which we trust less, differed from the projected form's by a median of 21%, and had the other sign for 6."}, "notes": ["The anisotropy is for 0 K, and includes the dipolar energy. We haven't tested the orbital moments against measurements.", "The remaining notes are on the crystal's structure and ground state.", "r²SCAN puts the magnetic metals Cr, Fe and Co too low in energy beside many of their compounds, so one that has been made can seem unstable, most of all where that element is among its competing phases.", "r²SCAN can give a metal moments that are too large, or that the real one lacks, and can choose the wrong order."], "values": {"anisotropy_constant_MJ_per_m3": -0.45, "anisotropy_energy_meV_per_magnetic_atom": -0.13, "easy_plane_at_right_angles_to": "c", "direction_is_clear_of_the_k_point_error": true, "orbital_moments_μB": {"spins along c": {"Co": 0.039}, "spins along a": {"Co": 0.032}}}, "structure": {"cell": {"a": 5.691, "c": 5.647}, "sites": [["Co", "4c", 0, 0.5, 0], ["Ni", "2a", 0, 0, 0], ["Ga", "8f", 0.25, 0.25, 0.25]], "relaxed_in": "r²SCAN", "starting_structure": "a calculated one from the Alexandria database"}, "ground_state": {"method": "r²SCAN", "program": "dft", "energy_above_hull_meV_per_atom": 57, "magnetic_order": "antiferromagnetic"}, "notes_on_the_results": {"notes": ["In the calculated order, spins are parallel out to 2.82 Å, and opposed in all of the Co–Co pairs at 4.02 Å and in all at 4.92 Å. The real crystal's pattern can be another.", "Spin–orbit coupling is added to the collinear state by second variation. In r²SCAN the spin moments within atomic spheres are Co ±0.80 μB.", "The spins lie in the plane at right angles to c. Along c they cost 0.130 meV per magnetic atom more, so K = −0.45 MJ/m³, to within about 0.02 from the k-points and how they are summed.", "In meV per magnetic atom, the energy along a less that along c is made of −0.135 from spin–orbit coupling in second variation with smearing, +0.001 from removing the smearing and +0.005 from the dipolar fields between the atoms (without a sample's shape). Half the change in each element's spin–orbit energy is Co −0.034, Ni −0.075, Ga −0.024. That splits what two elements cause together equally between them, and would add up to the first part if second order were exact.", "Orbital moments are means over a site's atoms, projected on orthogonalised (Löwdin) atomic orbitals, in second variation, and positive where parallel to the atom's spin.", "The dipolar part is summed over the spin density of the run without spin–orbit coupling. It leaves out each atom's field on itself, taking an atom to be all the points that lie nearest to it.", "In its projected form, r²SCAN sees the spin density only along the direction that is being tested, so a tilt of the spins away from that direction has no exchange field. Symmetry lets the spins cant when they lie along some of these directions. The projected form leaves out the energy of that canting, which can exceed the whole anisotropy, and reverse its sign.", "The finest k-mesh has 2,000 points. The directions' energies are summed on it by tetrahedra, which have no smearing but converge more slowly with the k-mesh. The density, the spin and orbital moments and the elements' shares have a Gaussian smearing of 0.1 eV. The PAW data and the cutoff, of 561 eV, are the defaults of the DFT code."]}, "run_times": {"this_property": ["r²SCAN single point (14 atoms, 250 k-points, spin-polarised): 81 s on 4 vCPUs (Intel Xeon).", "NumPy and SciPy, dipolar sum over the spin density: 20 s on 4 vCPUs (Intel Xeon).", "r²SCAN single point with force-theorem magnetic anisotropy, continued from the converged state (14 atoms, 250 k-points, 2,000-point k-mesh for the non-self-consistent bands, spin-polarised): 14 min on 4 vCPUs (Intel Xeon).", "Together these used 61 vCPU-minutes."]}}